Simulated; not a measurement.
{"formula": "K4NaAuP2", "space_group": "P6_3/mmc", "property": "Mössbauer parameters", "of": {"nucleus": "197Au"}, "method": {"name": "r²SCAN+rVV10", "program": "dft", "known_error": "Those of linear gold(I) were 11 to 38% too small, and those of square-planar gold(III) up to 1.9 mm/s off, most of all where the measured one is near zero."}, "notes": ["Spin–orbit coupling is left out, which can move the gradients at and beside Au. In our tests it moved some heavy elements' by next to nothing, and Bi's in Bi₂Se₃ by over half.", "The line was fitted to shifts from −1.47 to +2.45 mm/s, so one outside that range may be further off."], "caution": "The crystal's structure or ground state is in some doubt; see the notes after the results.", "structure": {"cell": {"a": 5.475, "c": 18.625}, "sites": [["K", "4e", 0, 0, 0.1517], ["K", "4f", "1/3", "2/3", 0.0506], ["Na", "2c", "1/3", "2/3", 0.25], ["Au", "2d", "1/3", "2/3", 0.75], ["P", "4f", "1/3", "2/3", 0.6226]], "relaxed_in": "r²SCAN+rVV10", "starting_structure": "a calculated one, made by putting other elements into a structure from the Materials Project or the Crystallography Open Database and relaxing it with the learned potential PET-OMat"}, "values": {"sites": {"Au": {"isomer_shift_mm_per_s": null, "quadrupole_splitting_mm_per_s": -6.45, "Vzz_1e21_V_per_m2": -60.9, "asymmetry": 0, "Vzz_axis": "along c (towards a neighbouring P)"}}}, "ground_state": {"method": "r²SCAN+rVV10", "program": "dft", "energy_above_hull_meV_per_atom": 46, "magnetic_order": "none"}, "notes_on_the_results": {"notes": ["The parameters are for atoms at rest. Velocities are for the γ ray of 77.3 keV. The splitting has the sign of eQVzz, for the ground level's tabulated quadrupole moment Q of +547 mb (Stone, IAEA, INDC(NDS)-0833, 2021).", "At Au the isomer shift comes out as +4.33 mm/s.", "By Löwdin's projections in the DFT code, Au's d orbitals hold 9.69 electrons, and dxy + dx²−y² − (dxz + dyz)/2 − dz² is +0.22, with z along the axis of Vzz. These counts move charge from anions to cations, so they compare only between sites with like neighbours, and to about 0.03 electron. A positive imbalance makes Vzz more positive, but uneven p orbitals, which aren't counted, often outweigh it.", "The isomer shift is against a source in Pt, from the density at the nucleus by a straight line that is fitted to the measured shifts of 12 sites. It misses those by nearly a fifth of their range, so the shift isn't given as a value.", "The remaining notes are on the crystal's structure and ground state.", "At its size, the gap in r²SCAN+rVV10 is typically 20 to 40% too narrow, by our tests, and can be under half the real one."]}, "run_times": {"this_property": ["r²SCAN+rVV10 single point with electric field gradients (16 atoms, 98 k-points): 36 s on 4 vCPUs (Intel Xeon).", "r²SCAN+rVV10 single point (16 atoms, 98 k-points): 40 s on 4 vCPUs (Intel Xeon).", "Together these used 5.1 vCPU-minutes."]}}